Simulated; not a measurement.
{"step": "(CH3)2NNH2* → N(CH3)2* + NH2*", "covered_by": "NH*, 10 in the cell, or 9.8 a nm²", "face": "Ru(0001)", "about": "Part of a network of reactions for the thermal atomic layer deposition of Ru on itself. The slab was cut from the crystal at rev-vdW-DF2's lattice (a = 2.711, c = 4.276 Å), and is 6.4 Å thick, with its lowest 50% of atoms held. In rev-vdW-DF2's tests of this slab with Cl, CO and an adatom, a finer k-mesh than the energies' moved an energy of adsorption by up to 0.01 eV (0.5%), a wider cell (where the site was the same) by 0.01 eV (0.6%), and more held layers by 0.07 eV (3.3%), where the percentages are of those energies' mean size.", "method": "Plane-wave PAW DFT in our DFT code. rev-vdW-DF2 made the structures and vibrations, from starts that learned potentials proposed, and r²SCAN+rVV10, optB88-vdW and RPBE are single points on those structures. optB88-vdW is close kin to rev-vdW-DF2, so their agreement shows little. RPBE has no dispersion, so it binds large fragments too weakly, to the slab and to each other. A star marks what is adsorbed. Energies are electronic, with no zero-point energy unless they say so. PET-MAD ran with D3 dispersion. The slab is Ru64, with its lowest 32 atoms held, in a cell of 1.02 nm² by 25 Å, with a dipole correction. Its k-mesh is 2×2 shifted for structures and 3×3 shifted for energies, which are extrapolated from a Gaussian smearing of 0.2 eV. Each energy had a search for lower electronic states. rev-vdW-DF2's also tested for a magnet, and the other methods have spin only where it found one. In a bond or a structure the slab's atoms are marked (s) and the layer's (l), and z is from the slab's highest atom under the layer alone. Atoms count as bonded within 1.22 times the sum of their covalent radii plus 0.1 Å, and hollows of different stacking aren't told apart. Wavenumbers are with the slab held still, so by the reduced mass the stretch of a bond to one of its atoms is too low, by up to about half where that atom is much the lighter. The layer is held still too, so the stretch of a heavy atom's bond to one of its light atoms can be several times too low. The layer's copies are spectators, and whatever the equation names is added to them. Every structure has that same count, which stay whole on the slab but are arranged anew, and its energy is taken against the layer alone, as its own search arranged it, which needn't be the lowest way. What is added can squeeze the spectators into the rest of a small cell, which can cost more than on a wide face at this coverage. Only a metal atom that is added, bare or in a complex, may bond to spectators, and not if one of its ligands is their like. Any other bond to one counts as another species, and so as another step. Whether such a layer would form, or last at a process's temperature, isn't tested here. Each reactant and product is at its lowest found, in a cell of its own with the whole layer.", "the_layer_alone_in_rev-vdW-DF2": {"copies_by_their_bonds": {"N to 3 Ru": 10}}, "search": "The learned potential PET-MAD began 18 scans and 40 guesses with the bonds half made, tried tops in 64 further arrangements of the spectators, and refined the lowest. DFT tried 3 of its lowest paths, and a lower one may exist. Moves between sites, of the spectators too, are taken to be faster than the step.", "known_errors": ["Against 15 barriers of small molecules on Ru, Rh, Ir and NiAl, derived from measurements (three are those of functionals that match molecular beams, one of them RPBE), the mean absolute error was 0.41 eV (46% of the mean size) in rev-vdW-DF2, 0.50 (55%) in r²SCAN+rVV10, 0.35 (39%) in optB88-vdW and 0.16 (18%) in RPBE. On average rev-vdW-DF2 put the 7 from the gas 0.56 eV (77%) too low, the 5 splittings on the surface 0.29 eV (31%) too low and the 3 recombinations 0.28 eV (22%) too high. In rev-vdW-DF2, 29 differences between them of over 0.2 eV (0.87 on average) were 58% off, and 86% had the right sign. So rev-vdW-DF2 missed our pass mark (0.2 eV and 25%, with differences under 50% off and 85% right in sign). RPBE met it. Trends between faces are barely tested. No measured case had a halogen, a precursor or a large ligand, or was on Mo or a silicide.", "That check is of clean faces. Among spectators only two values were checked, water's binding among O on Ru and CO's barrier to burning among O on Rh (with 0.44 of a layer, against the measured 0.5), and the mean absolute error was 0.18 eV (20% of the mean size) in rev-vdW-DF2, 0.33 (37%) in r²SCAN+rVV10, 0.18 (21%) in optB88-vdW and 0.27 (30%) in RPBE. These are too few for a pass.", "A lower arrangement may exist. A fragment that is no step's reactant has seldom had such a start.", "Of 161 random states and tops on covered faces, a search twice as long from another seed found one lower by over 0.1 eV for 29 (18%), by 1.12 eV at most, and only a higher one for 25. It found one for 1 of the 2 that had none.", "In 14 random cases with no spin in the narrower cells, VASP's r²SCAN+rVV10 gave the saddles' heights over their two ends within 0.008 eV of this program's on average (1.0% of their mean size), and 0.04 eV at worst."], "outcome": "The top is a saddle that was converged on DFT's forces, with a negative curvature along its mode. DFT relaxations from its two sides gave the structures before and after it. Those could stop at 0.05 eV/Å, so either may be a shelf and no true minimum.", "top_above_the_reactants_eV": {"covered": {"rev-vdW-DF2": 0.71, "r²SCAN+rVV10": 0.61, "optB88-vdW": 0.69, "RPBE": 1.75, "range": "1.14 eV, 121% of their mean size (0.10 eV without RPBE)"}, "clean": {"rev-vdW-DF2": 0.34, "r²SCAN+rVV10": 0.44, "optB88-vdW": 0.3, "RPBE": 0.34}}, "top_above_the_free_molecule_eV": {"covered": {"rev-vdW-DF2": 0.06, "r²SCAN+rVV10": -0.13, "optB88-vdW": -0.06, "RPBE": 1.78, "range": "1.91 eV, 376% of their mean size (0.19 eV without RPBE)", "signs": "differ"}, "clean": {"rev-vdW-DF2": -1.47, "r²SCAN+rVV10": -1.63, "optB88-vdW": -1.51, "RPBE": -0.15}}, "rise_of_the_top_from_the_clean_face_eV": {"rev-vdW-DF2": 1.53, "r²SCAN+rVV10": 1.5, "optB88-vdW": 1.45, "RPBE": 1.92, "range": "0.47 eV, 29% of their mean size (0.08 eV without RPBE)", "signs": "agree"}, "rates": {"about": "By transition-state theory, at kT/h over the highest in free energy of the top and the two sides, with no tunnelling, diffusion or count of equivalent paths. Where two fragments meet, a constant is per site, and is to be multiplied by both coverages. The adsorbate's atoms vibrate harmonically on a rigid slab, with imaginary modes and those under 50 cm⁻¹ raised to that, which understates the entropy of what is loosely bound. They leave out the layer's own vibrations and the entropy of its arrangements. The products apart have no energy here, so no rise to them is counted.", "°C": [200, 300, 400], "forward": {"rev-vdW-DF2_zero_point_change_to_the_top_eV": -0.05, "rev-vdW-DF2_prefactor_over_the_top_at_300_°C_per_s": "7.7e+10", "log10_rate_constant_per_s": {"rev-vdW-DF2": [3.9, 5.1, 6.0], "r²SCAN+rVV10": [4.9, 5.9, 6.7], "optB88-vdW": [4.1, 5.2, 6.1], "RPBE": [-7.2, -4.1, -1.9], "range": [12.1, 10.0, 8.6], "range_without_RPBE": [1.0, 0.8, 0.7]}}, "from_the_gas": {"about": "Of an ideal gas that is trapped at every collision, and then either leaves or takes this step, on 15 sites a nm². It assumes a free way to where the path begins, which may be a ready hole in the layer, so the real chance may be orders of magnitude lower.", "collisions_per_site_and_s_at_10_Pa": [10000.0, 9500.0, 8700.0], "log10_chance_per_collision_if_the_way_in_is_free": {"rev-vdW-DF2": [-6.3, -6.0, -5.9], "r²SCAN+rVV10": [-4.2, -4.4, -4.4], "optB88-vdW": [-5.0, -5.0, -5.0], "RPBE": [-24.5, -21.1, -18.7], "range": [20.3, 16.7, 14.3], "range_without_RPBE": [2.1, 1.6, 1.5]}}}, "in_rev-vdW-DF2": {"apart": {"(CH3)2NNH2*": "it lies clear of the slab", "NH2*": "N to 2 Ru"}, "along_the_path": {"before": {"eV_against_the_top_on_the_structures_mesh": -0.29, "parting_N5–N10_Å": 1.49, "bonded": "N to 1 Ru (×2)"}, "top": {"eV_against_the_top_on_the_structures_mesh": 0.0, "parting_N5–N10_Å": 1.84, "bonded": "N to 1 Ru (×2)"}, "after": {"eV_against_the_top_on_the_structures_mesh": -0.5, "parting_N5–N10_Å": 2.91, "bonded": "N to 1 Ru (×2)"}}, "at_the_top": {"bonds_to_the_slab_Å": {"N5–Ru(s)": [2.22], "N10–Ru(s)": [2.02]}, "own_bonds_Å": {"C1–N5": 1.46, "N5–C6": 1.46}, "bader_charge_e": -0.14, "bader_charges_e": {"C1": 0.3, "N5": -0.72, "C6": 0.3, "N10": -0.76}, "work_function_eV": {"the_layer_alone": 2.71, "with_it": 2.28}, "wavenumbers_cm-1": "408i 118 167 179 212 235 279 297 346 365 471 506 575 851 874 895 986 1053 1100 1143 1178 1352 1371 1399 1409 1409 1417 1432 2845 2854 2940 2949 2987 3000 3283 3397", "to_the_nearest_spectators_Å": ["H3–H(l) 2.04", "H7–H(l) 2.10", "H12–N(l) 2.37"], "structure_Å": "C1 0.00 0.00 2.83; H2 -0.23 0.51 3.79; H3 0.46 -0.97 3.07; H4 -0.92 -0.19 2.26; N5 0.93 0.79 2.03; C6 2.09 1.13 2.85; H7 2.65 0.21 3.08; H8 2.75 1.81 2.29; H9 1.77 1.58 3.81; N10 0.05 2.39 1.79; H11 -0.83 2.22 2.31; H12 0.65 3.04 2.31; Ru(s) 1.17 0.41 -0.14; Ru(s) -0.09 2.65 -0.21; H(l) 1.32 -2.64 2.25; H(l) 3.83 -1.23 2.12; N(l) 2.46 4.13 1.23"}}, "notes": ["(CH3)2NNH2* is bound differently on the clean face (N to 1 Ru (×2)), so the two faces' values are of unlike states."], "doubts": ["The barrier to getting through the layer from the gas has no estimate here, and may be what limits this step."], "run_times": ["a search for a fragment's layers with the learned potential PET-MAD (104 atoms): 1,012 s on 16 vCPUs (AMD EPYC).", "anneals by molecular dynamics, and relaxations with a learned potential, and not DFT (84 atoms): 112 s on one shared H100.", "relaxations with a learned potential, and not DFT (84 atoms): 1 s on one shared H100.", "rev-vdW-DF2 relaxation of a slab in our DFT code, 5 runs (84 atoms): 34 to 60 s each on 16 vCPUs (AMD EPYC).", "rev-vdW-DF2 single point on a slab in our DFT code, with a search for lower electronic states, 4 runs (84 to 96 atoms): 19 to 515 s each on 16 vCPUs (AMD EPYC, Intel Xeon).", "a search for a fragment's poses with the learned potential PET-MAD (76 atoms): 376 s on 16 vCPUs (AMD EPYC).", "a search for a step's saddles with the learned potential PET-MAD, 2 runs (76 to 96 atoms): 969 to 1,143 s each on 16 vCPUs (AMD EPYC).", "a search for a fragment's poses among spectators with the learned potential PET-MAD (96 atoms): 333 s on 16 vCPUs (AMD EPYC).", "rev-vdW-DF2 search for a saddle and its ends in our DFT code, with the learned potential PET-MAD choosing the steps (96 atoms): 657 s on 16 vCPUs (AMD EPYC).", "r²SCAN+rVV10 single point on a slab in our DFT code, with a search for lower electronic states, 2 runs (84 to 96 atoms): 136 to 186 s each on 16 vCPUs (AMD EPYC).", "optB88-vdW single point on a slab in our DFT code, with a search for lower electronic states, 2 runs (84 to 96 atoms): 39 to 232 s each on 16 vCPUs (AMD EPYC, Intel Xeon).", "RPBE single point on a slab in our DFT code, with a search for lower electronic states, 2 runs (84 to 96 atoms): 45 to 138 s each on 16 vCPUs (AMD EPYC, Intel Xeon).", "rev-vdW-DF2 force constants of an adsorbate by finite differences in our DFT code, 2 runs (96 atoms): 2,385 to 2,414 s each on 16 vCPUs (Intel Xeon)."]}